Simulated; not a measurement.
{"formula": "TcIr", "space_group": "P-6m2", "property": "relaxed structure and formation energy", "method": {"name": "r²SCAN", "program": "dft", "known_error": "On alloys and other crystals with few anions or none in our tests, it missed measured formation enthalpies by 0.05 eV per atom and volumes by 1.5% on average. Its competing phases and elements may have used any of our builds. Put on one zero, their energies agreed within 0.13 meV per atom in nine of ten, but about one magnetic run in fifty ended in another state."}, "notes": ["A learned potential took the relaxation's first steps, and DFT finished it. No distortion of lower symmetry was looked for, except any that an order of spins or orbitals brings, so the crystal may be unstable against one.", "The values with spin–orbit coupling rest on a further run, with no atom moved. All the others leave it out.", "The hull is built from a list of measured and predicted phases of these elements, in the same method. Most of those were relaxed by a learned potential and then loosely by DFT, which in a few left the potential's cell as it was.", "In our tests the cohesive energies of 22 transition metals missed by 0.4 eV per atom on average, and a compound carries its elements' errors in proportion.", "The density takes Tc's mass number as 98.", "The states at the Fermi level are averaged over about 0.1 eV.", "The formation energy is relative to hcp Tc and fcc Ir.", "The relaxed crystal is itself among the listed phases, one from the Materials Project.", "Technetium has no stable isotope, so this crystal is radioactive."], "structure": {"cell": {"a": 2.734, "c": 4.354}, "sites": [["Tc", "1a", 0, 0, 0], ["Ir", "1d", "1/3", "2/3", 0.5]], "relaxed_in": "r²SCAN", "before_relaxation": {"source": "a calculated one from the Materials Project", "space_group": "P-6m2", "cell": {"a": 2.74, "c": 4.355}, "sites": [["Tc", "1a", 0, 0, 0], ["Ir", "1d", "1/3", "2/3", 0.5]]}}, "values": {"formation_energy_eV_per_atom": -0.233, "energy_above_hull_meV_per_atom": 92, "cohesive_energy_eV_per_atom": 6.92, "band_gap_eV": 0.0, "states_at_fermi_level_per_eV_per_atom": 0.71, "unenhanced_sommerfeld_coefficient_mJ_per_K2_per_mol_of_atoms": 1.67, "density_g_per_cm3": 17.09, "volume_Å3_per_atom": 14.09, "magnetic_order": "none", "formation_energy_with_spin_orbit_eV_per_atom": -0.234, "band_gap_with_spin_orbit_eV": 0.0, "states_at_fermi_level_with_spin_orbit_per_eV_per_atom": 0.71, "dimensions_of_bonding": 3, "is_polar": false, "nearest_neighbours_Å": {"Tc–Ir": 2.69}, "neighbours": {"Tc": "6 Ir at 2.69 Å and 6 Tc at 2.73 Å [anticuboctahedron]", "Ir": "6 Tc at 2.69 Å and 6 Ir at 2.73 Å [anticuboctahedron]"}, "lowest_mixture_of_other_formulas": [{"formula": "TcIr2", "space_group": "Cmcm", "share_of_atoms": 0.6, "formation_energy_eV_per_atom": -0.249, "structure_is_from": "Alexandria"}, {"formula": "Tc3Ir", "space_group": "P6_3/mmc", "share_of_atoms": 0.4, "formation_energy_eV_per_atom": -0.246, "structure_is_from": "the Materials Project"}], "energy_above_that_mixture_meV_per_atom": 15}, "notes_on_the_results": {"notes": ["The crystal lies 92 meV per atom above another structure of this formula, one from OQMD in space group Pmma. That structure has a formation energy of −0.326 eV per atom and 14.1 Å³ per atom, and is listed with 4 atoms in its primitive cell. On its own mesh of k-points, that structure's gap is zero in r²SCAN.", "No lower state came from starting with parallel or opposed spins."]}, "run_times": {"relaxation_and_ground_state": ["The learned potential PET-MAD, first guess at the structure, which DFT may not use (2 atoms): 17 s on 4 vCPUs (Intel Xeon).", "r²SCAN single point, 10 runs: from 3 s (2 atoms, 2,250 k-points, light settings) to 27 s (4 atoms, 1,500 k-points, spin-polarised, light settings) on 4 vCPUs, summing to 2.0 min.", "r²SCAN relaxation, 2 runs (2 atoms): 8 s (3,888 k-points, 7 steps) and 21 s (8,640 k-points, 5 steps) on 4 vCPUs (Intel Xeon 6975P-C).", "r²SCAN single point with band energies (2 atoms, 1,764 k-points, bands at 502 k-points): 5 s on 4 vCPUs (Intel Xeon 6975P-C).", "r²SCAN single point with density of states (2 atoms, 5,733 k-points): 8 s on 4 vCPUs (AMD EPYC 9R45).", "r²SCAN+SOC single point with density of states (2 atoms, 5,733 k-points): 33 s on 4 vCPUs (Intel Xeon Platinum 8259CL).", "Together these used 14 vCPU-minutes."]}}